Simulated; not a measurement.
{"property": "core-level binding energies and their shifts (XPS)", "surface": "α-quartz SiO₂(10-10) with 7.6 vicinal silanols per nm²", "species": "InMe3 (trimethylindium), adsorbed whole. Its In is bonded to 1 O of the surface.", "structure_from": "r²SCAN+rVV10 in our DFT code relaxed it, after a search with a learned potential. It's the lowest structure found in which the adsorbate stays whole, and its reactions, which may lead lower, weren't searched for. In that functional it lies at -0.80 eV from the clean slab and the free adsorbate.", "series": ["Core levels after adsorption of the compounds MMe3 on α-quartz SiO₂(10-10) with 7.6 vicinal silanols per nm², changing the central atom M", "Core levels after adsorption of InMe3 on hydroxylated SiO₂, changing its form and face"], "slab": "The slab was cut from the bulk crystal, with six planes of Si. Its lowest layers are held at the bulk's places, and their cut bonds are capped with OH. Its top was annealed with the learned potential PET-MAD-S 1.6, and r²SCAN+rVV10 then chose among several forms. Here its cell has 30 Si, 70 O, 29 H, In and 3 C in all, on 1.31 nm², which makes 0.76 of the added species per nm².", "definition": "A binding energy is the energy that takes one electron out of that atom's core shell, with the other electrons relaxed and the nuclei held, as in the main line of an X-ray photoelectron spectrum (XPS). It counts from the clean face's vacuum level, with the substrate's own lines held where they are on the clean face, as spectra are aligned in practice. A measured spectrum counts from the sample's Fermi level, and so lies several eV lower, so it's the distances between the lines here, the substrate's included, that compare with one. A shift is this line less the other, so that a positive one is a higher binding energy. Its initial-state part is the change in the depth of the shell's Kohn–Sham level without a hole, and its final-state part is the rest, which is negative where the hole is better screened. Satellites, multiplets and vibrations are left out.", "method": "Plane-wave PAW DFT in VASP 6.6.1, in r²SCAN, HSE06 and PBEsol, all on that one structure, with a cutoff of 450 eV, real-space projectors, Gaussian smearing of 0.05 eV, the Γ point, and the Coulomb kernel cut off across the vacuum. The PAW files are Si_GW, O, H, In_d and C. Each energy is the difference of two self-consistent total energies, with and without the hole (ΔSCF). The hole is spherical and has no spin, and the rest of the core is frozen. The runs have no spin. The electron leaves the slab. Our own classical correction turns the thin slab, with a hole in every cell, into a thick solid with one hole. It treats the hole as a charge in a layered dielectric (after Komsa and Pasquarello, Phys. Rev. Lett. 110, 095505, 2013), whose permittivity is the slab's own answer to a field in r²SCAN. With a hole the bands' fillings are held, with few or no empty bands, so VASP's warnings of too few bands and of their order are expected. The energy is minimised until a step gains under 3 meV, or for at most 16 steps (twice, if those still gain over 30), in PBEsol from the ground state's orbitals, and then in each other functional from the last one's. That aims at the state which grows out of the ground state, though where the hole pulls an empty level down, electrons can drift into it. Charges are Bader's, from critic2, and count the hole's own. They're only a rough guide to a shift, since a hole makes its atom's basin swell, and the border between two atoms of one element moves easily. So a species' gain of Bader electrons overstates what the hole draws from the slab, most of all where its atom is bonded to the surface. A bond here is a distance within about 0.4 Å of the sum of two covalent radii.", "scale": "The calculation gives only differences, so each functional is made to match one measured line of each element, which no shift depends on: In 3d5/2 at 443.9 eV from the Fermi level in indium (as given by the X-Ray Data Booklet), with HSE06 made to match r²SCAN on InMe3 gas instead; C 1s at 290.84 eV in CH4 gas (as given by Wang and Chong, 2025); O 1s at 539.9 eV in H2O gas (as given by Ozaki et al., 2016); Si 2p3/2 at 107.1 eV in SiH4 gas (our estimate from the 107.3 eV that Ozaki et al., 2016 give for Si 2p, which we take for the doublet's centre). ", "known_errors": "Our lab check was on OH, water and small molecules on oxides, half of them on TiO₂. r²SCAN missed 14 measured shifts between two lines of one element in one sample by 0.30 eV on average, or 11% of their mean size (HSE06 by 0.31 eV and PBEsol by 0.29 eV), and by 1.1 at most, and had the right sign in 14 of the 14 of 0.2 eV or more. It missed 4 distances between lines of unlike elements by 0.34 eV on average, or 0.16% (HSE06 by 0.26 eV and PBEsol by 0.53 eV), and by 0.5 at most. That met our own marks. It had no case like this one, with such a species on this sort of substrate, so these values' errors may be larger. The scale of In is set in a metallic crystal, and carries over to other materials less well. On such scales r²SCAN's binding energies of gases were off from measurements by -0.1 to +0.1 eV for Sn, -1.2 to -0.3 eV for Ti, -1.1 to -0.3 eV for Cr, +0.3 to +0.4 eV for Fe and +0.2 to +0.9 eV for Co (at most 0.3%), and no other element was tested. A distance between such a line and another element's has that error too, and shifts between like compounds should be surer. On the molecules by which we chose the PAW files, r²SCAN's shifts differed on average from those of all-electron PySCF, whose whole core relaxes, by 0.04 eV for In (2%; 3 molecules; 0.08 eV in the final-state part alone), 0.05 eV for C (1%; 10 molecules; 0.03 eV in the final-state part alone), 0.03 eV for O (2%; 8 molecules; 0.05 eV in the final-state part alone) and 0.18 eV for Si (7%; 6 molecules; 0.11 eV in the final-state part alone). In tests on a few insulators and semiconductors, a line moved by 0.03 eV on average and 0.16 at most with the holes twice as far apart, at the same coverage (21 holes, in PBEsol); by 0.03 eV on average and 0.10 at most with a thicker slab (9 holes, in PBEsol); by 0.01 eV on average and 0.08 at most with a finer k-mesh (15 holes, in PBEsol); by 0.03 eV on average and 0.13 at most with a cutoff of 600 eV and exact projectors (9 holes, in r²SCAN). Between our thin slabs of one compound, the distance of the substrate's own lines from each other varies by up to about 0.4 eV (0.7 in SrTiO₃). No shift of a surface species from a free molecule was checked against measurements, and such a one also has the error of the face's vacuum level. The lines are for this coverage, and include the field of the species in the other cells. In three PBEsol tests outside metals, a quarter of the coverage moved a line by 0.14 to 0.37 eV, or 14 to 27% of the species' change to the vacuum level. A line also depends on its structure: bonds 0.02 Å shorter moved one molecule's Hf 4f by 0.22 eV.", "substrate": {"about": "Its own lines are of a hole on one atom near the clean slab's middle, which is only 5 Å under its outermost atoms, moved by their initial-state shifts to the mean of that element's atoms there.", "binding_energy_eV": {"Si 2p3/2": {"r²SCAN": 108.79, "HSE06": 108.83, "PBEsol": 108.53}, "O 1s": {"r²SCAN": 538.12, "HSE06": 538.09, "PBEsol": 538.08}}, "electronic_permittivity_in_the_slab's_middle_in_r²SCAN": 2.4, "change_of_the_vacuum_level_from_the_clean_face's_in_r²SCAN_eV": -0.1}, "lines": [{"line": "In 3d5/2", "atom": "In1", "which_is": "In in InMe3, bonded to 3 C, and to O of the surface", "atoms_like_it_with_itself": 1, "bond_lengths_ang": {"C": [2.17, 2.19, 2.19], "surface O": [2.38]}, "height_over_the_clean_face's_outermost_heavy_atom_ang": 2.3, "binding_energy_eV": {"r²SCAN": 449.55, "HSE06": 449.55, "PBEsol": 449.52}, "shifts": [{"from": "free InMe3's In bonded to 3 C", "eV": {"r²SCAN": -0.94, "HSE06": -0.94, "PBEsol": -0.98}, "initial-state_part_in_r²SCAN_eV": -0.19, "final-state_part_in_r²SCAN_eV": -0.75}], "in_r²SCAN": {"bader_charge_without_and_with_the_hole_e": [1.28, 1.66], "species'_gain_of_bader_electrons_with_the_hole": 0.09, "correction_for_the_hole's_images_already_included_eV": 2.77}}, {"line": "C 1s", "atom": "C2", "which_is": "C in InMe3, bonded to 3 H and In", "atoms_like_it_with_itself": 3, "bond_lengths_ang": {"H": [1.09, 1.09, 1.1], "In": [2.19]}, "height_over_the_clean_face's_outermost_heavy_atom_ang": 2.0, "binding_energy_eV": {"r²SCAN": 288.95, "HSE06": 288.99, "PBEsol": 289.03}, "shifts": [{"from": "free InMe3's C bonded to 3 H and In", "eV": {"r²SCAN": -0.4, "HSE06": -0.4, "PBEsol": -0.45}, "initial-state_part_in_r²SCAN_eV": 0.31, "final-state_part_in_r²SCAN_eV": -0.71}], "in_r²SCAN": {"bader_charge_without_and_with_the_hole_e": [-0.37, -1.21], "species'_gain_of_bader_electrons_with_the_hole": 0.07, "range_of_the_like_atoms'_initial-state_shifts_from_this_one_eV": [-0.33, 0.02], "correction_for_the_hole's_images_already_included_eV": 2.75}}, {"line": "O 1s", "atom": "O3", "which_is": "surface O bonded to H and Si, and to In of the species", "atoms_like_it_with_itself": 1, "bond_lengths_ang": {"H": [0.99], "Si": [1.62], "species In": [2.38]}, "hydrogen_bonds": ["donated to O, 1.62 Å from the H"], "height_over_the_clean_face's_outermost_heavy_atom_ang": 0.0, "binding_energy_eV": {"r²SCAN": 538.35, "HSE06": 538.34, "PBEsol": 538.27}, "shifts": [{"from": "the substrate's own line", "eV": {"r²SCAN": 0.24, "HSE06": 0.25, "PBEsol": 0.2}, "initial-state_part_in_r²SCAN_eV": 0.17, "final-state_part_in_r²SCAN_eV": 0.07}], "in_r²SCAN": {"bader_charge_without_and_with_the_hole_e": [-1.51, -0.9], "correction_for_the_hole's_images_already_included_eV": 2.53}}], "agreement_of_the_functionals": {"shifts_whose_sign_they_agree_on": 3, "shifts_whose_sign_they_disagree_on": 0, "their_mean_span": "0.05 eV, or 9% of the shifts' mean size"}, "clean_face's_top_atoms'_binding_energies_in_r²SCAN_eV": ["O bonded to H and Si, 0.0 Å deep: 538.27", "O bonded to H and Si, 0.3 Å deep: 538.90", "O bonded to 2 Si, 1.1 Å deep: 538.25", "O bonded to 2 Si, 1.6 Å deep: 538.41", "O bonded to 2 Si, 2.6 Å deep: 538.11"], "structure": {"about": "In Å, with z along the outward normal. The atoms with lines are numbered, and the rest of the species and the slab's nearest atoms follow.", "cell_ang": [[11.121, 0.0, 0.0], [0.937, 11.766, 0.0], [0.0, 0.0, 23.0]], "atoms": ["In1 0.00 0.00 0.00", "C2 -0.13 -2.17 -0.26", "O3 -0.07 0.47 -2.33", "H -0.53 -2.67 0.62", "H 0.87 -2.56 -0.46", "H -0.81 -2.37 -1.09", "C -1.77 1.19 0.41", "H -2.20 0.94 1.38", "H -2.52 1.00 -0.35", "H -1.53 2.25 0.42", "C 1.99 0.88 0.23", "H 2.18 1.22 1.25", "H 2.78 0.16 -0.02", "H 2.06 1.77 -0.41", "H -0.42 1.39 -2.43", "Si 0.04 -0.44 -3.67", "H 3.00 0.92 -1.84", "H 0.27 -3.77 -1.90", "O 1.07 -1.64 -3.37", "O -0.94 2.91 -2.63", "O 0.59 0.50 -4.87", "O -1.38 -1.12 -4.05", "H -2.98 -3.38 -2.31", "O 0.78 -4.17 -2.63", "O 3.39 0.54 -2.65", "H -1.86 3.01 -2.32", "H 4.05 -1.02 -2.32", "O -2.63 -4.29 -2.27", "O -4.04 2.80 -2.29", "O -3.11 0.73 -3.47", "O -3.52 -1.76 -2.65", "Si 1.31 -3.18 -3.81", "O 4.46 -1.90 -2.29", "Si -2.95 -0.83 -3.87"]}, "run_times": ["the ground state of a slab in VASP, in PBEsol and then r²SCAN and then HSE06, with its answer to a field (133 atoms): 855 s on 16 vCPUs (AMD EPYC).", "a core hole of a slab in VASP, in PBEsol and then r²SCAN and then HSE06, 3 runs (133 atoms): 484 to 623 s each on 16 vCPUs (AMD EPYC, Intel Xeon)."]}